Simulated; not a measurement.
{"formula": "Cs2In2(Te4O10)(TeO3)2", "space_group": "P-1", "property": "relaxed structure and ground state", "method": {"name": "rev-vdW-DF2", "program": "VASP 6.6.1", "in_general": "The crystal is relaxed with density functional theory in VASP, a plane-wave PAW code, using rev-vdW-DF2, a nonlocal van der Waals functional, with spin. DFT starts from a learned potential's guess (PET-MAD or PET-OMat) where that lies near the starting structure, and from the starting structure too where the guess goes far. A few collinear magnetic orders are tried wherever a moment survives, and the relaxation keeps the starting symmetry unless such an order lowers it. All this is at 0 K, for perfectly ordered crystals, without zero-point energy, spin–orbit coupling or a Hubbard U. VASP gives the energies, forces and stresses, and our own optimiser moves the atoms and the cell, with the stress corrected for the finite cutoff."}, "notes": ["Its formula, as written here, counts as 2 formula units."], "values": {"volume_Å3_per_atom": 18.04, "density_g_per_cm3": 5.37, "formation_energy_eV_per_atom": -1.372, "band_gap_eV": 2.98, "least_direct_gap_eV": 2.98, "magnetic_order": "none"}, "structure": {"cell": {"a": 5.842, "b": 7.767, "c": 11.274, "alpha": 79.55, "beta": 89.37, "gamma": 69.03}, "sites": [["Cs", "2i", 0.1722, 0.61, 0.3384], ["In", "1a", 0, 0, 0], ["In", "1f", 0.5, 0, 0.5], ["Te", "2i", 0.0761, 0.8296, 0.6519], ["Te", "2i", 0.2287, 0.5025, 0.9197], ["Te", "2i", 0.4823, 0.033, 0.1623], ["O", "2i", 0.1144, 0.4539, 0.1055], ["O", "2i", 0.1686, 0.2277, 0.423], ["O", "2i", 0.2063, 0.7515, 0.9258], ["O", "2i", 0.2487, 0.5708, 0.7314], ["O", "2i", 0.2487, 0.1307, 0.9112], ["O", "2i", 0.2645, 0.9018, 0.1568], ["O", "2i", 0.2814, 0.8198, 0.5202], ["O", "2i", 0.3834, 0.0694, 0.6765]], "relaxed_in": "rev-vdW-DF2", "starting_structure": "a measured one from the Crystallography Open Database", "before_relaxation": {"space_group": "P-1", "cell": {"a": 5.808, "b": 7.746, "c": 11.288, "alpha": 79.55, "beta": 89.42, "gamma": 69.38}, "sites": [["Cs", "2i", 0.1813, 0.61, 0.3391], ["In", "1a", 0, 0, 0], ["In", "1f", 0.5, 0, 0.5], ["Te", "2i", 0.0766, 0.8259, 0.6523], ["Te", "2i", 0.2215, 0.5085, 0.9205], ["Te", "2i", 0.4861, 0.0241, 0.1659], ["O", "2i", 0.1107, 0.465, 0.1026], ["O", "2i", 0.1648, 0.2218, 0.4293], ["O", "2i", 0.184, 0.7561, 0.9228], ["O", "2i", 0.2338, 0.5731, 0.7342], ["O", "2i", 0.2395, 0.1287, 0.9023], ["O", "2i", 0.2743, 0.8955, 0.1481], ["O", "2i", 0.2936, 0.8137, 0.5306], ["O", "2i", 0.4068, 0.0767, 0.6727]]}}, "measured": ["Measured at 298 K: a = 5.808 Å, b = 7.746 Å, c = 11.288 Å, α = 79.55°, β = 89.42° and γ = 69.38° (Bae et al., Inorganic Chemistry, 2014; COD 4341257). The relaxed volume is 0.5% larger. In the measured cell, the relaxed fractional coordinates put every atom within 0.17 Å of its measured place."], "notes_on_the_results": {"notes": ["Relaxed Cs₂In₂(Te₄O₁₀)(TeO₃)₂ (its formula unit is taken as CsInTe₃O₈): space group P-1, 26 atoms in the primitive cell, 18.04 Å³ per atom, 5.37 g/cm³", "Neighbours: Cs has 10 O at 2.96 to 3.80 Å [1 more O at 4.17 Å]. In1 and In2 have 6 O at 2.16 to 2.20 Å [InO₆ octahedron, angles 86 to 94°]. Te1 and Te3 have 3 O at 1.89 to 1.94 Å [TeO₃ trigonal pyramid]. Te2 has 4 O at 1.90 to 2.20 Å. O1 has 2 Te at 1.92 and 2.20 Å (102° apart) and 1 Cs at 3.15 Å. O2 and O7 have 1 Te at 1.89 Å, 1 In at 2.16 to 2.19 Å (Te–O–In 118 to 119°) and 2 Cs (1 at 2.96 to 3.04 and 1 at 3.48 to 3.80 Å). O3 has 1 Te at 1.90 Å and 1 In at 2.19 Å (Te–O–In 143°). O4 has 2 Te at 1.94 and 2.11 Å (118° apart) and 2 Cs at 3.31 and 3.40 Å. O5 and O8 have 1 Te at 1.90 to 1.92 Å, 1 In at 2.19 Å (Te–O–In 115 to 134°) and 1 Cs at 3.29 to 3.55 Å. O6 has 1 Te at 1.90 Å, 1 In at 2.20 Å (Te–O–In 116°) and 1 Cs at 2.96 Å. The shortest Cs–Te distance is 4.09 Å.", "Formation energy: −1.372 eV per atom, from bcc Cs (space group Im-3m), tetragonal In (space group I4/mmm), trigonal Te (space group P3_121) and O₂ molecules.", "Magnetism: no moments survive from a start with parallel spins.", "Band gap (rev-vdW-DF2): 2.98 eV, direct, at the zone-boundary point k = (0.5, 0.5, 0.5). The conduction bands are as low at a point near k = (0.53, 0.35, 0.42), to within 0.01 eV. Here k is in the reciprocal axes of the conventional cell."]}, "run_times": {"this_calculation": ["The learned potential PET-MAD, first guess at the structure, which DFT may not use (26 atoms): 19 s on 4 vCPUs (Intel Xeon).", "VASP, rev-vdW-DF2 single point, 2 runs (26 atoms): 2.4 min (12 k-points, spin-polarised, light settings) and 5.1 min (48 k-points) on 32 vCPUs (AMD EPYC).", "The learned potential PET-OMat, finite-difference Hessian to precondition DFT's relaxation (26 atoms): 17 s on 4 vCPUs (Intel Xeon).", "VASP, rev-vdW-DF2 relaxation (26 atoms, 12 k-points, 6 steps): 10 min on 32 vCPUs (AMD EPYC).", "VASP, rev-vdW-DF2 single point with band energies (26 atoms, 24 k-points, bands at 141 k-points): 12 min on 32 vCPUs (AMD EPYC).", "Together these used 16 vCPU-hours."]}}